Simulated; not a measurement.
{"fragment": "CH3NCH2", "formula": "C2H5N", "covered_by": "N(CH3)2*, 2 in the cell, or 1.6 a nm²", "face": "tetragonal MoSi₂(112)", "about": "Part of a network of reactions for the thermal atomic layer deposition of MoSi2 on itself. The slab was cut from the crystal at rev-vdW-DF2's lattice (a = 3.215, c = 7.867 Å), and is 8.3 Å thick, with its lowest 57% of atoms held and Si outermost. In rev-vdW-DF2 it had the lowest surface energy of 19 endings of 9 low-index faces that aren't polar, each in its smallest cell, at chemical potentials midway between those of the film's equilibria with its two neighbouring solids. In rev-vdW-DF2's tests of this slab with Cl, CO and an adatom, a finer k-mesh than the energies' moved an energy of adsorption by up to 0.02 eV (1.8%), a wider cell (where the site was the same) by 0.03 eV (2.3%), and more held layers by 0.09 eV (7.4%), where the percentages are of those energies' mean size. Its outer atoms shift off their symmetric places, in patterns that lie within 0.02 eV a cell of one another. The film is taken to be this form of the crystal, though it may grow in another, or be amorphous.", "method": "Plane-wave PAW DFT in our DFT code. rev-vdW-DF2 made the structures and vibrations, from starts that learned potentials proposed, and r²SCAN+rVV10, optB88-vdW and RPBE are single points on those structures. optB88-vdW is close kin to rev-vdW-DF2, so their agreement shows little. RPBE has no dispersion, so it binds large fragments too weakly, to the slab and to each other. A star marks what is adsorbed. Energies are electronic, with no zero-point energy unless they say so. PET-MAD ran with D3 dispersion. The slab is Mo24Si60, with its lowest 48 atoms held, in a cell of 1.24 nm² by 25 Å, with a dipole correction. Its k-mesh is 2×2 shifted for structures and 3×3 for energies, which are extrapolated from a Gaussian smearing of 0.2 eV. Each energy had a search for lower electronic states. rev-vdW-DF2's also tested for a magnet, and the other methods have spin only where it found one. In a bond or a structure the slab's atoms are marked (s) and the layer's (l), and z is from the slab's highest atom under the layer alone. Atoms count as bonded within 1.22 times the sum of their covalent radii plus 0.1 Å, and hollows of different stacking aren't told apart. Wavenumbers are with the slab held still, so by the reduced mass the stretch of a bond to one of its atoms is too low, by up to about half where that atom is much the lighter. The layer is held still too, so the stretch of a heavy atom's bond to one of its light atoms can be several times too low. The layer's copies are spectators, and whatever the equation names is added to them. Every structure has that same count, which stay whole on the slab but are arranged anew, and its energy is taken against the layer alone, as its own search arranged it, which needn't be the lowest way. What is added can squeeze the spectators into the rest of a small cell, which can cost more than on a wide face at this coverage. Only a metal atom that is added, bare or in a complex, may bond to spectators, and not if one of its ligands is their like. Any other bond to one counts as another species, and so as another step. Whether such a layer would form, or last at a process's temperature, isn't tested here.", "the_layer_alone_in_rev-vdW-DF2": {"copies_by_their_bonds": {"N to 1 Si": 2}}, "known_errors": ["Against 9 binding energies of H, O and small molecules on Ru, Rh and Ir, derived from measurements, the mean absolute error was 0.33 eV (29% of the mean size) in rev-vdW-DF2, 0.49 (43%) in r²SCAN+rVV10, 0.33 (29%) in optB88-vdW and 0.29 (25%) in RPBE. In rev-vdW-DF2, all of them were too strong. RPBE's error is mostly that of NH₃ and two alkanes, which it binds too weakly or not at all. In rev-vdW-DF2, 7 differences between them of over 0.2 eV (0.61 on average) were 25% off, and 100% had the right sign. So rev-vdW-DF2 missed our pass mark (0.2 eV and 25%, with differences under 50% off and 85% right in sign). Trends between faces are barely tested. No measured case had a halogen, a precursor or a large ligand, or was on Mo or a compound.", "That check is of clean faces. Among spectators only two values were checked, water's binding among O on Ru and CO's barrier to burning among O on Rh (with 0.44 of a layer, against the measured 0.5), and the mean absolute error was 0.18 eV (20% of the mean size) in rev-vdW-DF2, 0.33 (37%) in r²SCAN+rVV10, 0.18 (21%) in optB88-vdW and 0.27 (30%) in RPBE. These are too few for a pass.", "A lower arrangement may exist. A fragment that is no step's reactant has seldom had such a start.", "Of 161 random states and tops on covered faces, a search twice as long from another seed found one lower by over 0.1 eV for 29 (18%), by 1.12 eV at most, and only a higher one for 25. It found one for 1 of the 2 that had none.", "In 14 random cases with no spin in the narrower cells, VASP's r²SCAN+rVV10 gave the saddles' heights over their two ends within 0.008 eV of this program's on average (1.0% of their mean size), and 0.04 eV at worst."], "search": "The learned potential PET-MAD relaxed 56 starts, and then 32 changes to the lowest. Another learned potential relaxed the lowest again. DFT relaxed 5 of the proposed structures.", "reaction": "CH3NCH2(g) → CH3NCH2*", "its_energy_eV": {"covered": {"rev-vdW-DF2": -1.56, "r²SCAN+rVV10": -1.71, "optB88-vdW": -1.61, "RPBE": -0.68, "range": "1.03 eV, 74% of their mean size (0.15 eV without RPBE)", "signs": "agree"}, "clean": {"rev-vdW-DF2": -1.63, "r²SCAN+rVV10": -1.82, "optB88-vdW": -1.66, "RPBE": -0.84}}, "rise_from_the_clean_face_eV": {"rev-vdW-DF2": 0.08, "r²SCAN+rVV10": 0.11, "optB88-vdW": 0.05, "RPBE": 0.16, "range": "0.11 eV, of values near zero (0.06 eV without RPBE)", "signs": "agree"}, "in_rev-vdW-DF2": {"bonded": "C to 1 Si; N to 1 Si", "bonded_on_the_clean_face": "C to 1 Si; N to 1 Si", "bonds_to_the_slab_Å": {"C1–Si(s)": [1.94], "N4–Si(s)": [1.76]}, "own_bonds_Å": {"C1–H2": 1.11, "C1–H3": 1.1, "C1–N4": 1.47, "N4–C5": 1.45, "C5–H6": 1.11, "C5–H7": 1.1, "C5–H8": 1.11}, "bader_charge_e": -1.32, "bader_charges_e": {"C1": -0.29, "H2": 0.01, "H3": 0.0, "N4": -1.39, "C5": 0.34, "H6": -0.0, "H7": 0.01, "H8": 0.0}, "work_function_eV": {"the_layer_alone": 4.01, "with_it": 3.8}, "to_the_nearest_spectators_Å": ["H3–H(l) 2.15", "H6–H(l) 2.76"], "structure_Å": "C1 0.00 0.00 1.62; H2 -0.94 -0.15 2.19; H3 0.70 0.57 2.25; N4 0.61 -1.28 1.24; C5 1.35 -1.92 2.31; H6 2.23 -1.32 2.62; H7 1.70 -2.92 1.99; H8 0.70 -2.06 3.19; Si(s) -0.32 0.91 -0.06; Si(s) 0.37 -1.86 -0.40; H(l) 2.26 2.01 1.91; H(l) 4.82 -0.77 1.86"}, "run_times": ["a search for a fragment's layers with the learned potential PET-MAD (165 atoms): 3,953 s on 16 vCPUs (AMD EPYC).", "anneals by molecular dynamics, and relaxations with a learned potential, and not DFT (102 atoms): 105 s on one shared H100.", "relaxations with a learned potential, and not DFT, 2 runs (102 to 110 atoms): 2 s each on one shared H100.", "rev-vdW-DF2 relaxation of a slab in our DFT code, 10 runs (102 to 110 atoms): 153 to 590 s each on 16 vCPUs (AMD EPYC, Intel Xeon).", "rev-vdW-DF2 single point on a slab in our DFT code, with a search for lower electronic states, 4 runs (102 to 110 atoms): 44 to 523 s each on 16 vCPUs (AMD EPYC, Intel Xeon).", "a search for a fragment's poses with the learned potential PET-MAD (92 atoms): 626 s on 16 vCPUs (AMD EPYC).", "a search for a fragment's poses among spectators with the learned potential PET-MAD (110 atoms): 440 s on 16 vCPUs (Intel Xeon).", "r²SCAN+rVV10 single point on a slab in our DFT code, with a search for lower electronic states, 2 runs (102 to 110 atoms): 183 to 371 s each on 16 vCPUs (AMD EPYC, Intel Xeon).", "optB88-vdW single point on a slab in our DFT code, with a search for lower electronic states, 2 runs (102 to 110 atoms): 50 to 56 s each on 16 vCPUs (AMD EPYC).", "RPBE single point on a slab in our DFT code, with a search for lower electronic states, 2 runs (102 to 110 atoms): 27 to 52 s each on 16 vCPUs (AMD EPYC).", "rev-vdW-DF2 force constants of an adsorbate by finite differences in our DFT code, 2 runs (110 atoms): 394 to 1,080 s each on 16 vCPUs (AMD EPYC, Intel Xeon)."]}